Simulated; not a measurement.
{"formula": "ScPdSb", "space_group": "F-43m", "property": "barrier to an atom's migration", "of": {"atom": "Sc", "mechanism": "vacancy", "path": "the easiest"}, "method": {"name": "HSE06 in a supercell, on paths from nudged elastic bands in the learned potential PET-MAD", "program": "The DFT code, with UPET 0.3.1 and ASE 3.30 for the paths", "known_error": "In our tests on 21 barriers of charged defects in insulators, nearly all of them vacancies, HSE06 missed the measured one by 0.16 eV on average and was too low in 17, where r²SCAN missed by 0.13 eV; none of those defects was neutral."}, "notes": ["The barrier is the least energy, above the lowest form of one isolated vacancy, at which the hops that were found join into an endless path. The energy to make the vacancy, its binding to other defects, and zero-point motion are left out.", "The potential's own figures and the size corrections come from structures that the learned potential PET-MAD relaxed and DFT didn't. The potential was trained on r²SCAN.", "Each energy has its own size correction, for the strain between the defect and its periodic copies, which the potential finds in a cell of 192 atoms.", "HSE06 samples the supercell's whole zone with a mesh of 8 k-points.", "For such a defect a potential can be much farther from DFT than for a simple ion in a salt.", "Fixed settings of the search for hops, unless a run says otherwise: BFGS relaxes the defect's forms to 0.015 eV/Å or for 150 steps, whichever comes first. Each hop is first relaxed halfway along, in up to 5 of the roomiest ways past the atoms in between. Only hops that may bear on a barrier, and a few more, get a band, by one of those ways. Another way gets one only if its middle lies below that band's top, so a lower way can be missed. A band starts with 5 to 9 images between its ends, and has springs of 1 eV/Å² and the improved tangent. FIRE moves it to 0.3 eV/Å or for 25 steps, and then, with its top image climbing and looser limits for the others, to 0.04 eV/Å or for 80 steps. A band that passes a resting place is split there. A top image that hasn't settled is then moved on its own, by BFGS. A hop is given up if its ends relax to other places, if over 0.12 eV/Å is left on its top image, or if an atom jumps over 2.2 Å between images. In a larger cell BFGS relaxes each form and saddle to 0.01 eV/Å or for 110 steps, with a saddle kept from moving along its unstable mode, or along its band if none is found. It counts as lost there if its fastest atom's distance to one of its 4 nearest neighbours changes by over 0.3 Å. Any band still running 120 minutes into the search is stopped, and so is any relaxation at 180 minutes.", "Fixed settings of the denser bands in PET-MAD: up to 12 hops that still have no saddle, and may decide the easiest path or the barrier that was asked for, get such bands from two starts, and keep the lower. Those have 7 to 35 images between their ends, whatever number the run has set, and springs of 5 eV/Å². FIRE moves them whole for up to 250 steps, and only then do their top images climb, by BFGS. They are given up 220 minutes into the search, and in this potential the search's other two limits on time are 180 minutes longer than usual.", "Fixed settings of DFT's correction of a hop: it takes up to 10 quasi-Newton steps, which start from the potential's force constants and move no atom over 0.2 Å. They end once the next is predicted to change the energy by under 0.02 eV, or 0.06 after the last that is allowed, and that change is added. A saddle whose first forces reach 0.15 eV/Å (rms) is also tested by a step off it, if any step is left. HSE06 takes its own such steps after the semilocal functional's, from that one's geometry and force constants wherever it has settled the cell.", "The values leave out spin–orbit coupling."], "caution": "Some of these results are doubtful; see the notes after them.", "structure": {"cell": {"a": 6.342}, "sites": [["Sc", "4a", 0, 0, 0], ["Pd", "4c", 0.25, 0.25, 0.25], ["Sb", "4b", 0.5, 0.5, 0.5]], "relaxed_in": "r²SCAN", "starting_structure": "a calculated one from the Materials Project"}, "values": {"barrier_eV": 2.08, "path_crosses_the_crystal": "in all three directions", "hops_calculated_in_DFT": [{"between": "two Sc sites", "length_Å": 4.48, "direction": "along ⟨110⟩", "saddle_above_the_lowest_form_eV": 2.08}], "neighbours_of_the_moving_atom": {"at_the_limiting_saddle": "3 Pd at 2.65 to 2.79 Å and 3 Sb at 2.73 to 2.84 Å", "nearest_other_atom_there": "Sc at 3.30 Å", "nearest_Pd_there_had_they_not_moved": "2.59 to 2.80 Å", "nearest_Pd_when_it_is_on_its_lattice_site": "4 at 2.75 Å"}, "size_correction_in_the_barrier_eV": -0.08, "by_the_learned_potential_alone": {"barrier_eV": 2.21, "energies_along_the_limiting_hop_without_size_correction_eV": [0.0, 0.55, 1.47, 2.05, 2.28, 2.17, 2.29, 2.04, 1.45, 0.49, 0.0], "limiting_hop_bows_by_Å": 1.2}}, "ground_state": {"method": "r²SCAN", "program": "dft", "energy_above_hull_meV_per_atom": 0, "magnetic_order": "none"}, "notes_on_the_results": {"notes": ["The supercell has 48 atoms and repeats every 11.0 Å, with the crystal's lattice held. The supercell is neutral, but its vacancy may pass charge to the crystal's bands, and a real one may be charged. The lattice is r²SCAN's, and HSE06's own could give another barrier.", "In the potential, and before any correction for the cell's size, the limiting hop has a resting place on the way, 0.12 eV below the saddle.", "For comparison, r²SCAN by the DFT code puts the limiting saddle 2.12 eV above the same form of the vacancy, with the same correction for the cell's size, where HSE06 has 2.08.", "With the vacancy at rest the supercell has an empty level that doesn't lie clearly above the crystal's valence band, so the vacancy itself may be charged. A band's carriers are described poorly by so few k-points, which can shift the barrier.", "The vacancy and the saddle were both started with a spin, and ended with none.", "On the vacancy and the saddle as r²SCAN had relaxed them, HSE06 found forces of 0.05 and 0.05 eV/Å (rms), for which the change from relaxing, under 0.02 eV, was only estimated.", "In the supercell the potential has 2.29 eV for the saddle that limits its own easiest path, and on the same structures, with no atom moved, a second potential, PET-OMat, has 2.05 eV.", "The search follows a limited number of forms and hops, and can miss a lower path. Of 2 candidate hops, 1 was followed to a saddle. The search dropped 1 of the 2 beforehand, for lying over about 5 eV halfway or for sliding to another resting place.", "The remaining notes are on the crystal's structure and ground state.", "Without spin–orbit coupling, a narrow gap in r²SCAN of a compound of Sb, Te, Hg or Tl can be too wide as well as too narrow."]}, "run_times": {"this_property": ["HSE06 single point (3 atoms, 5×5×5 k-mesh): 6 s on 16 vCPUs (AMD EPYC).", "HSE06 single point, 2 runs (47 atoms, 2×2×2 k-mesh, spin-polarised): 2.0 min each on 32 vCPUs (AMD EPYC).", "r²SCAN single point, 3 runs: from 4 s (3 atoms, 5×5×5 k-mesh) to 51 s (47 atoms, 2×2×2 k-mesh, spin-polarised) on 4 vCPUs (AMD EPYC), summing to 1.7 min.", "r²SCAN single point, 2 runs (47 atoms, 2×2×2 k-mesh, spin-polarised): 29 to 33 s each on 16 vCPUs (AMD EPYC).", "The learned potential PET-MAD, relaxations and nudged elastic bands for a vacancy's hops, then single points of the smaller cell in PET-OMat (47 atoms, at least 1 path, minima and saddles relaxed again with 191 atoms): 84 s on 16 vCPUs (AMD EPYC).", "The learned potential PET-MAD, finite-difference Hessian to precondition DFT's steps, 2 runs (47 atoms): 23 to 25 s each on 4 vCPUs (AMD EPYC).", "Together these used 3.0 vCPU-hours."]}}